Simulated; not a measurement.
{"formula": "Ga3Al5", "space_group": "Fmmm", "property": "relaxed structure and formation energy", "method": {"name": "r²SCAN", "program": "dft", "known_error": "On alloys and other crystals with few anions or none in our tests, it missed measured formation enthalpies by 0.05 eV per atom and volumes by 1.5% on average. Its competing phases and elements may have used any of our builds. Put on one zero, their energies agreed within 0.13 meV per atom in nine of ten, but about one magnetic run in fifty ended in another state."}, "notes": ["A learned potential took the relaxation's first steps, and DFT finished it. No distortion of lower symmetry was looked for, except any that an order of spins or orbitals brings, so the crystal may be unstable against one.", "The hull is built from a list of measured and predicted phases of these elements, in the same method. Most of those were relaxed by a learned potential and then loosely by DFT, which in a few left the potential's cell as it was.", "The states at the Fermi level are averaged over about 0.1 eV.", "A label such as Ga1 counts that element's sites, in the structure's order.", "The formation energy is relative to α-Ga and fcc Al.", "Our list of phases has no other structure of this formula, so none was compared."], "values": {"formation_energy_eV_per_atom": 0.076, "energy_above_hull_meV_per_atom": 76, "cohesive_energy_eV_per_atom": 3.23, "band_gap_eV": 0.0, "states_at_fermi_level_per_eV_per_atom": 0.39, "unenhanced_sommerfeld_coefficient_mJ_per_K2_per_mol_of_atoms": 0.91, "density_g_per_cm3": 4.37, "volume_Å3_per_atom": 16.36, "magnetic_order": "none", "dimensions_of_bonding": 3, "is_polar": false, "nearest_neighbours_Å": {"Ga–Al": 2.82, "Al–Al": 2.83}, "neighbours": {"Ga1": "10 Al (8 at 2.83 and 2 at 2.88 Å) and 2 Ga at 2.92 Å [cuboctahedron]", "Ga2": "9 Al (4 at 2.82 and 5 at 2.85 Å) and 3 Ga (2 at 2.88 and 1 at 2.92 Å) [cuboctahedron]", "Al1": "8 Al at 2.83 Å and 4 Ga (2 at 2.85 and 2 at 2.88 Å) [cuboctahedron]", "Al2": "6 Ga (2 at 2.82, 2 at 2.83 and 2 at 2.85 Å) and 6 Al at 2.83 to 2.90 Å [cuboctahedron]"}, "lowest_mixture_of_other_formulas": [{"formula": "Al", "share_of_atoms": 0.625}, {"formula": "Ga", "share_of_atoms": 0.375}], "energy_above_that_mixture_meV_per_atom": 76}, "structure": {"cell": {"a": 5.767, "b": 7.865, "c": 11.54}, "sites": [["Ga", "4a", 0, 0, 0], ["Ga", "8i", 0, 0, 0.2526], ["Al", "4b", 0, 0, 0.5], ["Al", "16j", 0.25, 0.25, 0.1244]], "relaxed_in": "r²SCAN", "before_relaxation": {"source": "a calculated one from the Alexandria database", "space_group": "Fmmm", "cell": {"a": 6.108, "b": 7.797, "c": 11.551}, "sites": [["Ga", "4a", 0, 0, 0], ["Ga", "8i", 0, 0, 0.2528], ["Al", "4b", 0, 0, 0.5], ["Al", "16j", 0.25, 0.25, 0.1243]]}}, "notes_on_the_results": {"notes": ["The relaxed crystal is itself among the listed phases, one from Alexandria.", "No moments survive from a start with parallel spins."]}, "run_times": {"relaxation_and_ground_state": ["The learned potential PET-MAD, first guess at the structure, which DFT may not use (8 atoms): 10 s on 4 vCPUs (AMD EPYC).", "r²SCAN single point, 4 runs (8 atoms): from 6 s (75 k-points, spin-polarised) to 14 s (720 k-points) on 4 vCPUs (AMD EPYC), summing to 37 s.", "r²SCAN relaxation, 2 runs (8 atoms): 10 s (320 k-points, 10 steps) and 10 s (720 k-points, 6 steps) on 16 vCPUs (AMD EPYC).", "r²SCAN single point with band energies (8 atoms, 384 k-points, bands at 254 k-points): 10 s on 16 vCPUs (AMD EPYC).", "Together these used 11 vCPU-minutes."]}}